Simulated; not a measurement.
{"formula": "Cs5ReO6", "space_group": "C2/m", "property": "effective masses", "method": {"name": "r²SCAN without spin–orbit coupling or phonons, as the bare bands' conductivity masses, averaged over each edge's carriers at 300 K", "program": "The DFT code and BoltzTraP2 26.3.1", "known_error": "We have no test on bands as narrow as its holes', whose masses depend strongly on the functional, and whose real carriers often hop as small polarons, while in our tests the electrons' masses of 12 semiconductors were 8% off HSE06's."}, "notes": ["A carrier's mass is the harmonic mean over directions.", "The distance to the next band is the least at one k-point, among the states within 0.1 eV of the edge.", "Spin–orbit coupling on its heavy atoms can change the masses markedly.", "Coordinates of k are in the reciprocal axes of the conventional cell.", "The remaining notes are on the crystal's structure and ground state.", "The gap in r²SCAN is typically 20 to 30% too narrow, by our tests."], "caution": "Some of these results are doubtful; see the notes after them.", "structure": {"cell": {"a": 6.94, "b": 12.063, "c": 6.686, "beta": 109.79}, "sites": [["Cs", "2a", 0, 0, 0], ["Cs", "4g", 0, 0.3375, 0], ["Cs", "4h", 0, 0.1675, 0.5], ["Re", "2d", 0, 0.5, 0.5], ["O", "4i", 0.3358, 0, 0.6783], ["O", "8j", 0.1696, 0.3891, 0.6737]], "relaxed_in": "r²SCAN", "starting_structure": "a calculated one, made by putting other elements into a structure from the Materials Project or the Crystallography Open Database and relaxing it with the learned potential PET-OMat"}, "values": {"electron_mass_mₑ": 0.95, "electron_masses_by_direction_mₑ": {"at 12° from the normal to the ab plane": 0.81, "at 12° from a": 1.0, "along b": 1.1}, "electron_density_of_states_mass_mₑ": 1.8, "effective_density_of_conduction_states_at_300_K_per_cm3": 6.1e+19, "conduction_bottom_at": "zone-boundary point k = (0, 1, 0)", "distance_to_the_next_conduction_band_eV": 0.19, "hole_mass_mₑ": 6.1, "hole_masses_by_direction_mₑ": {"at 6° from [101]": 3.1, "at 8° from [10−1]": 11, "along b": 13}, "hole_density_of_states_mass_mₑ": 9.3, "effective_density_of_valence_states_at_300_K_per_cm3": 7.1e+20, "valence_top_at": "near k = (0.17, 0, 0.26)", "distance_to_the_next_valence_band_eV": 0.01}, "ground_state": {"method": "r²SCAN", "program": "dft", "energy_above_hull_meV_per_atom": 0, "magnetic_order": "none"}, "notes_on_the_results": {"notes": ["HSE06 puts the conduction bottom at Γ, so the electrons' masses may differ from these."]}, "run_times": {"this_property": ["r²SCAN single point with band energies, 5 runs (12 atoms, 36 k-points): from 8 s (bands at 68 k-points) to 18 s (bands at 320 k-points) on 16 vCPUs (Intel Xeon), summing to 64 s.", "r²SCAN single point with band energies (12 atoms, 36 k-points, bands at 1 k-point): 9 s on 4 vCPUs (Intel Xeon).", "BoltzTraP2, band interpolation and Boltzmann transport (12 atoms, 8 bands, 584 irreducible k-points): 9 s on 4 vCPUs (Intel Xeon).", "Together these used 18 vCPU-minutes."]}}